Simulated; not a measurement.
{"series": "abstraction by a radical, as the face changes (reaction: H(g) + Cl* → HCl(g); crystal: Ge; cover of the other sites: Cl; at a surface Ge atom)", "what_changes": "the face", "about": "These values are gathered from the members' own records, and the series may have further members that aren't given here. A pair of members is compared in the methods that have both. The methods disagree on it if two put it in opposite orders, each by more than any stated margin, and it's otherwise too close to tell if one is within that margin. Signs are counted likewise. A percentage is null where the mean size is within the margin. Agreement between methods doesn't show that they're right.", "quantities": [{"quantity": "the barrier from the lowest earlier minimum on the surface to the saddle, in eV", "methods_and_checks": ["Plane-wave PAW DFT on slabs in the DFT code, with no zero-point terms. A learned potential proposed the structures, r²SCAN+rVV10 converged them, and any other method is a single point on those. This sort of step missed our check against measurements. Against 3 measured activation energies for an H atom to take hydrogen from silicon or diamond, with zero-point terms added and the lowest of our mechanisms for each, r²SCAN+rVV10 was off by 0.15 eV on average (131% of their mean size), and too low in each. Most of that error is diamond's, as silicon has almost no barrier. RPBE has no dispersion term, so can put a state that dispersion binds, as it does a large adsorbed molecule, far too high. The methods' agreement is therefore also counted without it. A value “on a cluster” is a hybrid's on the slab, corrected to the named method on a cluster that is cut from it, and so isn't independent of that hybrid's."], "members": [{"member": "(001)-2×1", "r²SCAN+rVV10": 0.08, "CCSD(T) on a cluster": 0.22, "HSE06-D3(BJ)": 0.14, "rev-vdW-DF2": 0.02, "RPBE": 0.04, "ωB97M-V on a cluster": 0.24}, {"member": "(110)", "r²SCAN+rVV10": 0.05, "CCSD(T) on a cluster": 0.16, "HSE06-D3(BJ)": 0.11, "rev-vdW-DF2": 0.0, "RPBE": 0.03, "ωB97M-V on a cluster": 0.2}, {"member": "(111)", "r²SCAN+rVV10": 0.04, "CCSD(T) on a cluster": 0.21, "HSE06-D3(BJ)": 0.13, "rev-vdW-DF2": -0.01, "RPBE": 0.1, "ωB97M-V on a cluster": 0.22}], "agreement": {"margin": 0.03, "all methods but CCSD(T) on a cluster and RPBE and ωB97M-V on a cluster": {"on_each_member's_sign": {"agree": 0, "disagree": 0, "too_close_to_tell": 3}, "on_each_pair's_order": {"agree": 0, "disagree": 0, "too_close_to_tell": 3}}, "all methods": {"on_each_member's_sign": {"agree": 0, "disagree": 0, "too_close_to_tell": 3}, "on_each_pair's_order": {"agree": 0, "disagree": 1, "too_close_to_tell": 2}}, "HSE06-D3(BJ) against r²SCAN+rVV10": {"on_each_member's_sign": {"agree": 3, "disagree": 0}, "on_each_pair's_order": {"agree": 0, "disagree": 0, "too_close_to_tell": 3}, "mean_difference": 0.07, "mean_absolute_difference_as_percent_of_the_mean_size": 123.5, "mean_absolute_difference_in_changes_between_members_as_percent_of_their_mean_size": null}, "rev-vdW-DF2 against r²SCAN+rVV10": {"on_each_member's_sign": {"agree": 0, "disagree": 0, "too_close_to_tell": 3}, "on_each_pair's_order": {"agree": 0, "disagree": 0, "too_close_to_tell": 3}, "mean_difference": -0.0533, "mean_absolute_difference_as_percent_of_the_mean_size": 94.1, "mean_absolute_difference_in_changes_between_members_as_percent_of_their_mean_size": null}, "CCSD(T) on a cluster against r²SCAN+rVV10": {"on_each_member's_sign": {"agree": 3, "disagree": 0}, "on_each_pair's_order": {"agree": 0, "disagree": 0, "too_close_to_tell": 3}, "mean_difference": 0.14, "mean_absolute_difference_as_percent_of_the_mean_size": 247.1, "mean_absolute_difference_in_changes_between_members_as_percent_of_their_mean_size": null}, "RPBE against r²SCAN+rVV10": {"on_each_member's_sign": {"agree": 2, "disagree": 0, "too_close_to_tell": 1}, "on_each_pair's_order": {"agree": 0, "disagree": 1, "too_close_to_tell": 2}, "mean_difference": 0.0, "mean_absolute_difference_as_percent_of_the_mean_size": 70.6, "mean_absolute_difference_in_changes_between_members_as_percent_of_their_mean_size": null}, "ωB97M-V on a cluster against r²SCAN+rVV10": {"on_each_member's_sign": {"agree": 3, "disagree": 0}, "on_each_pair's_order": {"agree": 0, "disagree": 0, "too_close_to_tell": 3}, "mean_difference": 0.163, "mean_absolute_difference_as_percent_of_the_mean_size": 288.2, "mean_absolute_difference_in_changes_between_members_as_percent_of_their_mean_size": null}}}, {"quantity": "the largest rise on the whole way from the reactants to the products, any desorption included, in eV", "methods_and_checks": ["Plane-wave PAW DFT on slabs in the DFT code, with no zero-point terms. A learned potential proposed the structures, r²SCAN+rVV10 converged them, and any other method is a single point on those. This sort of step missed our check against measurements. Against 3 measured activation energies for an H atom to take hydrogen from silicon or diamond, with zero-point terms added and the lowest of our mechanisms for each, r²SCAN+rVV10 was off by 0.15 eV on average (131% of their mean size), and too low in each. Most of that error is diamond's, as silicon has almost no barrier. RPBE has no dispersion term, so can put a state that dispersion binds, as it does a large adsorbed molecule, far too high. The methods' agreement is therefore also counted without it. A value “on a cluster” is a hybrid's on the slab, corrected to the named method on a cluster that is cut from it, and so isn't independent of that hybrid's."], "members": [{"member": "(001)-2×1", "r²SCAN+rVV10": 0.24, "CCSD(T) on a cluster": 0.23, "HSE06-D3(BJ)": 0.28, "rev-vdW-DF2": 0.26, "RPBE": 0.13, "ωB97M-V on a cluster": 0.26}, {"member": "(110)", "r²SCAN+rVV10": 0.31, "HSE06-D3(BJ)": 0.32, "rev-vdW-DF2": 0.3, "RPBE": 0.07}, {"member": "(111)", "r²SCAN+rVV10": 0.14, "CCSD(T) on a cluster": 0.21, "HSE06-D3(BJ)": 0.18, "rev-vdW-DF2": 0.14, "RPBE": 0.12, "ωB97M-V on a cluster": 0.24}], "agreement": {"margin": 0.03, "all methods but CCSD(T) on a cluster and RPBE and ωB97M-V on a cluster": {"on_each_member's_sign": {"agree": 3, "disagree": 0}, "on_each_pair's_order": {"agree": 3, "disagree": 0}}, "all methods": {"on_each_member's_sign": {"agree": 3, "disagree": 0}, "on_each_pair's_order": {"agree": 0, "disagree": 2, "too_close_to_tell": 1}}, "HSE06-D3(BJ) against r²SCAN+rVV10": {"on_each_member's_sign": {"agree": 3, "disagree": 0}, "on_each_pair's_order": {"agree": 3, "disagree": 0}, "mean_difference": 0.03, "mean_absolute_difference_as_percent_of_the_mean_size": 13.0, "mean_absolute_difference_in_changes_between_members_as_percent_of_their_mean_size": 17.6}, "rev-vdW-DF2 against r²SCAN+rVV10": {"on_each_member's_sign": {"agree": 3, "disagree": 0}, "on_each_pair's_order": {"agree": 3, "disagree": 0}, "mean_difference": 0.00333, "mean_absolute_difference_as_percent_of_the_mean_size": 4.3, "mean_absolute_difference_in_changes_between_members_as_percent_of_their_mean_size": 17.6}, "RPBE against r²SCAN+rVV10": {"on_each_member's_sign": {"agree": 3, "disagree": 0}, "on_each_pair's_order": {"agree": 0, "disagree": 2, "too_close_to_tell": 1}, "mean_difference": -0.123, "mean_absolute_difference_as_percent_of_the_mean_size": 53.6, "mean_absolute_difference_in_changes_between_members_as_percent_of_their_mean_size": 129.4}, "CCSD(T) on a cluster against r²SCAN+rVV10": {"on_each_member's_sign": {"agree": 2, "disagree": 0}, "on_each_pair's_order": {"agree": 0, "disagree": 0, "too_close_to_tell": 1}, "mean_difference": 0.03, "mean_absolute_difference_as_percent_of_the_mean_size": 21.1, "mean_absolute_difference_in_changes_between_members_as_percent_of_their_mean_size": 80.0}, "ωB97M-V on a cluster against r²SCAN+rVV10": {"on_each_member's_sign": {"agree": 2, "disagree": 0}, "on_each_pair's_order": {"agree": 0, "disagree": 0, "too_close_to_tell": 1}, "mean_difference": 0.06, "mean_absolute_difference_as_percent_of_the_mean_size": 31.6, "mean_absolute_difference_in_changes_between_members_as_percent_of_their_mean_size": 80.0}}}, {"quantity": "the saddle's energy from the gas, in eV", "methods_and_checks": ["Plane-wave PAW DFT on slabs in the DFT code, with no zero-point terms. A learned potential proposed the structures, r²SCAN+rVV10 converged them, and any other method is a single point on those. This sort of step missed our check against measurements. Against 3 measured activation energies for an H atom to take hydrogen from silicon or diamond, with zero-point terms added and the lowest of our mechanisms for each, r²SCAN+rVV10 was off by 0.15 eV on average (131% of their mean size), and too low in each. Most of that error is diamond's, as silicon has almost no barrier. RPBE has no dispersion term, so can put a state that dispersion binds, as it does a large adsorbed molecule, far too high. The methods' agreement is therefore also counted without it. A value “on a cluster” is a hybrid's on the slab, corrected to the named method on a cluster that is cut from it, and so isn't independent of that hybrid's."], "members": [{"member": "(001)-2×1", "r²SCAN+rVV10": 0.0, "CCSD(T) on a cluster": 0.21, "HSE06-D3(BJ)": 0.12, "rev-vdW-DF2": -0.05, "RPBE": 0.13, "ωB97M-V on a cluster": 0.25}, {"member": "(110)", "r²SCAN+rVV10": -0.07, "CCSD(T) on a cluster": 0.19, "HSE06-D3(BJ)": 0.11, "rev-vdW-DF2": -0.17, "RPBE": 0.07, "ωB97M-V on a cluster": 0.23}, {"member": "(111)", "r²SCAN+rVV10": 0.0, "CCSD(T) on a cluster": 0.2, "HSE06-D3(BJ)": 0.11, "rev-vdW-DF2": -0.05, "RPBE": 0.12, "ωB97M-V on a cluster": 0.24}], "agreement": {"margin": 0.03, "all methods but CCSD(T) on a cluster and RPBE and ωB97M-V on a cluster": {"on_each_member's_sign": {"agree": 0, "disagree": 3}, "on_each_pair's_order": {"agree": 0, "disagree": 0, "too_close_to_tell": 3}}, "all methods": {"on_each_member's_sign": {"agree": 0, "disagree": 3}, "on_each_pair's_order": {"agree": 0, "disagree": 0, "too_close_to_tell": 3}}, "HSE06-D3(BJ) against r²SCAN+rVV10": {"on_each_member's_sign": {"agree": 0, "disagree": 1, "too_close_to_tell": 2}, "on_each_pair's_order": {"agree": 0, "disagree": 0, "too_close_to_tell": 3}, "mean_difference": 0.137, "mean_absolute_difference_as_percent_of_the_mean_size": null, "mean_absolute_difference_in_changes_between_members_as_percent_of_their_mean_size": 100.0}, "rev-vdW-DF2 against r²SCAN+rVV10": {"on_each_member's_sign": {"agree": 1, "disagree": 0, "too_close_to_tell": 2}, "on_each_pair's_order": {"agree": 2, "disagree": 0, "too_close_to_tell": 1}, "mean_difference": -0.0667, "mean_absolute_difference_as_percent_of_the_mean_size": null, "mean_absolute_difference_in_changes_between_members_as_percent_of_their_mean_size": 71.4}, "CCSD(T) on a cluster against r²SCAN+rVV10": {"on_each_member's_sign": {"agree": 0, "disagree": 1, "too_close_to_tell": 2}, "on_each_pair's_order": {"agree": 0, "disagree": 0, "too_close_to_tell": 3}, "mean_difference": 0.223, "mean_absolute_difference_as_percent_of_the_mean_size": null, "mean_absolute_difference_in_changes_between_members_as_percent_of_their_mean_size": 85.7}, "RPBE against r²SCAN+rVV10": {"on_each_member's_sign": {"agree": 0, "disagree": 1, "too_close_to_tell": 2}, "on_each_pair's_order": {"agree": 2, "disagree": 0, "too_close_to_tell": 1}, "mean_difference": 0.13, "mean_absolute_difference_as_percent_of_the_mean_size": null, "mean_absolute_difference_in_changes_between_members_as_percent_of_their_mean_size": 28.6}, "ωB97M-V on a cluster against r²SCAN+rVV10": {"on_each_member's_sign": {"agree": 0, "disagree": 1, "too_close_to_tell": 2}, "on_each_pair's_order": {"agree": 0, "disagree": 0, "too_close_to_tell": 3}, "mean_difference": 0.263, "mean_absolute_difference_as_percent_of_the_mean_size": null, "mean_absolute_difference_in_changes_between_members_as_percent_of_their_mean_size": 85.7}}}, {"quantity": "the adsorption energy, in eV", "methods_and_checks": ["Plane-wave PAW DFT on slabs in the DFT code, with no zero-point terms. A learned potential proposed the structures, r²SCAN+rVV10 converged them, and any other method is a single point on those. This sort of step missed our check against measurements. Against 3 measured activation energies for an H atom to take hydrogen from silicon or diamond, with zero-point terms added and the lowest of our mechanisms for each, r²SCAN+rVV10 was off by 0.15 eV on average (131% of their mean size), and too low in each. Most of that error is diamond's, as silicon has almost no barrier. RPBE has no dispersion term, so can put a state that dispersion binds, as it does a large adsorbed molecule, far too high. The methods' agreement is therefore also counted without it. A value “on a cluster” is a hybrid's on the slab, corrected to the named method on a cluster that is cut from it, and so isn't independent of that hybrid's."], "members": [{"member": "(001)-2×1", "r²SCAN+rVV10": -0.07, "CCSD(T) on a cluster": -0.02, "HSE06-D3(BJ)": -0.02, "rev-vdW-DF2": -0.07, "RPBE": 0.08, "ωB97M-V on a cluster": 0.01}, {"member": "(110)", "r²SCAN+rVV10": -0.11, "CCSD(T) on a cluster": 0.02, "HSE06-D3(BJ)": 0.0, "rev-vdW-DF2": -0.18, "RPBE": 0.03, "ωB97M-V on a cluster": 0.03}, {"member": "(111)", "r²SCAN+rVV10": -0.04, "CCSD(T) on a cluster": -0.02, "HSE06-D3(BJ)": -0.02, "rev-vdW-DF2": -0.04, "RPBE": 0.02, "ωB97M-V on a cluster": 0.02}], "agreement": {"margin": 0.03, "all methods but CCSD(T) on a cluster and RPBE and ωB97M-V on a cluster": {"on_each_member's_sign": {"agree": 0, "disagree": 0, "too_close_to_tell": 3}, "on_each_pair's_order": {"agree": 0, "disagree": 0, "too_close_to_tell": 3}}, "all methods": {"on_each_member's_sign": {"agree": 0, "disagree": 1, "too_close_to_tell": 2}, "on_each_pair's_order": {"agree": 0, "disagree": 2, "too_close_to_tell": 1}}, "HSE06-D3(BJ) against r²SCAN+rVV10": {"on_each_member's_sign": {"agree": 0, "disagree": 0, "too_close_to_tell": 3}, "on_each_pair's_order": {"agree": 0, "disagree": 0, "too_close_to_tell": 3}, "mean_difference": 0.06, "mean_absolute_difference_as_percent_of_the_mean_size": 81.8, "mean_absolute_difference_in_changes_between_members_as_percent_of_their_mean_size": 128.6}, "rev-vdW-DF2 against r²SCAN+rVV10": {"on_each_member's_sign": {"agree": 3, "disagree": 0}, "on_each_pair's_order": {"agree": 2, "disagree": 0, "too_close_to_tell": 1}, "mean_difference": -0.0233, "mean_absolute_difference_as_percent_of_the_mean_size": 31.8, "mean_absolute_difference_in_changes_between_members_as_percent_of_their_mean_size": 100.0}, "CCSD(T) on a cluster against r²SCAN+rVV10": {"on_each_member's_sign": {"agree": 0, "disagree": 0, "too_close_to_tell": 3}, "on_each_pair's_order": {"agree": 0, "disagree": 2, "too_close_to_tell": 1}, "mean_difference": 0.0667, "mean_absolute_difference_as_percent_of_the_mean_size": 90.9, "mean_absolute_difference_in_changes_between_members_as_percent_of_their_mean_size": 157.1}, "RPBE against r²SCAN+rVV10": {"on_each_member's_sign": {"agree": 0, "disagree": 1, "too_close_to_tell": 2}, "on_each_pair's_order": {"agree": 1, "disagree": 0, "too_close_to_tell": 2}, "mean_difference": 0.117, "mean_absolute_difference_as_percent_of_the_mean_size": 159.1, "mean_absolute_difference_in_changes_between_members_as_percent_of_their_mean_size": 128.6}, "ωB97M-V on a cluster against r²SCAN+rVV10": {"on_each_member's_sign": {"agree": 0, "disagree": 0, "too_close_to_tell": 3}, "on_each_pair's_order": {"agree": 0, "disagree": 0, "too_close_to_tell": 3}, "mean_difference": 0.0933, "mean_absolute_difference_as_percent_of_the_mean_size": 127.3, "mean_absolute_difference_in_changes_between_members_as_percent_of_their_mean_size": 114.3}}}, {"quantity": "the reaction energy, in eV", "methods_and_checks": ["Plane-wave PAW DFT on slabs in the DFT code, with no zero-point terms. A learned potential proposed the structures, r²SCAN+rVV10 converged them, and any other method is a single point on those. This sort of step missed our check against measurements. Against 3 measured activation energies for an H atom to take hydrogen from silicon or diamond, with zero-point terms added and the lowest of our mechanisms for each, r²SCAN+rVV10 was off by 0.15 eV on average (131% of their mean size), and too low in each. Most of that error is diamond's, as silicon has almost no barrier. RPBE has no dispersion term, so can put a state that dispersion binds, as it does a large adsorbed molecule, far too high. The methods' agreement is therefore also counted without it. A value “on a cluster” is a hybrid's on the slab, corrected to the named method on a cluster that is cut from it, and so isn't independent of that hybrid's."], "members": [{"member": "(001)-2×1", "r²SCAN+rVV10": -0.93, "CCSD(T) on a cluster": -0.93, "HSE06-D3(BJ)": -0.86, "rev-vdW-DF2": -1.12, "RPBE": -1.28, "ωB97M-V on a cluster": -0.93}, {"member": "(110)", "r²SCAN+rVV10": -1.42, "HSE06-D3(BJ)": -1.29, "rev-vdW-DF2": -1.77, "RPBE": -2.05}, {"member": "(111)", "r²SCAN+rVV10": -0.93, "CCSD(T) on a cluster": -0.94, "HSE06-D3(BJ)": -0.87, "rev-vdW-DF2": -1.13, "RPBE": -1.37, "ωB97M-V on a cluster": -0.93}], "agreement": {"margin": 0.03, "all methods but CCSD(T) on a cluster and RPBE and ωB97M-V on a cluster": {"on_each_member's_sign": {"agree": 3, "disagree": 0}, "on_each_pair's_order": {"agree": 2, "disagree": 0, "too_close_to_tell": 1}}, "all methods": {"on_each_member's_sign": {"agree": 3, "disagree": 0}, "on_each_pair's_order": {"agree": 2, "disagree": 0, "too_close_to_tell": 1}}, "HSE06-D3(BJ) against r²SCAN+rVV10": {"on_each_member's_sign": {"agree": 3, "disagree": 0}, "on_each_pair's_order": {"agree": 2, "disagree": 0, "too_close_to_tell": 1}, "mean_difference": 0.0867, "mean_absolute_difference_as_percent_of_the_mean_size": 7.9, "mean_absolute_difference_in_changes_between_members_as_percent_of_their_mean_size": 14.3}, "rev-vdW-DF2 against r²SCAN+rVV10": {"on_each_member's_sign": {"agree": 3, "disagree": 0}, "on_each_pair's_order": {"agree": 2, "disagree": 0, "too_close_to_tell": 1}, "mean_difference": -0.247, "mean_absolute_difference_as_percent_of_the_mean_size": 22.6, "mean_absolute_difference_in_changes_between_members_as_percent_of_their_mean_size": 32.7}, "RPBE against r²SCAN+rVV10": {"on_each_member's_sign": {"agree": 3, "disagree": 0}, "on_each_pair's_order": {"agree": 2, "disagree": 0, "too_close_to_tell": 1}, "mean_difference": -0.473, "mean_absolute_difference_as_percent_of_the_mean_size": 43.3, "mean_absolute_difference_in_changes_between_members_as_percent_of_their_mean_size": 57.1}, "CCSD(T) on a cluster against r²SCAN+rVV10": {"on_each_member's_sign": {"agree": 2, "disagree": 0}, "on_each_pair's_order": {"agree": 0, "disagree": 0, "too_close_to_tell": 1}, "mean_difference": -0.005, "mean_absolute_difference_as_percent_of_the_mean_size": 0.5, "mean_absolute_difference_in_changes_between_members_as_percent_of_their_mean_size": null}, "ωB97M-V on a cluster against r²SCAN+rVV10": {"on_each_member's_sign": {"agree": 2, "disagree": 0}, "on_each_pair's_order": {"agree": 0, "disagree": 0, "too_close_to_tell": 1}, "mean_difference": 0.0, "mean_absolute_difference_as_percent_of_the_mean_size": 0.0, "mean_absolute_difference_in_changes_between_members_as_percent_of_their_mean_size": null}}}]}